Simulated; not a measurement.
{"formula": "K3MnO4", "space_group": "P2_13", "property": "relaxed structure and formation energy", "method": {"name": "r²SCAN+U (U = 1.7 eV on Mn)", "program": "dft", "known_error": "On oxides and halides with a U in our tests, it missed measured formation enthalpies by 0.03 eV per atom and volumes by 1% on average. Its competing phases and elements may have used any of our builds. Put on one zero, their energies agreed within 0.13 meV per atom in nine of ten, but about one magnetic run in fifty ended in another state."}, "notes": ["A learned potential took the relaxation's first steps, and DFT finished it. No distortion of lower symmetry was looked for, except any that an order of spins or orbitals brings, so the crystal may be unstable against one.", "The hull is built from a list of measured and predicted phases of these elements, in the same method. Most of those were relaxed by a learned potential and then loosely by DFT, which in a few left the potential's cell as it was.", "The energies of the metals with a U, and of O₂, F₂ and Cl₂, each have a shift that is fitted to measured formation enthalpies.", "A label such as K1 counts that element's sites, in the structure's order.", "The formation energy is relative to bcc K, Mn's fitted energy and O₂'s fitted energy.", "In our tests on oxides, the gap in r²SCAN with a U missed measured ones by 0.5 eV on average, and was about as often too wide as too narrow.", "r²SCAN+U can choose the wrong magnetic order, or give one to a crystal that really has none."], "caution": "Some of these results are doubtful; see the notes after them.", "structure": {"cell": {"a": 8.208}, "sites": [["K", "4a", 0.0133, 0.0133, 0.0133], ["K", "4a", 0.5357, 0.5357, 0.5357], ["K", "4a", 0.7851, 0.7851, 0.7851], ["Mn", "4a", 0.2359, 0.2359, 0.2359], ["O", "4a", 0.3536, 0.3536, 0.3536], ["O", "12b", 0.0362, 0.2515, 0.289]], "relaxed_in": "r²SCAN+U (U = 1.7 eV on Mn)", "before_relaxation": {"source": "a calculated one from the Materials Cloud three-dimensional crystals database, as copied in the data set Massive Atomic Diversity", "space_group": "P2_13", "cell": {"a": 8.163}, "sites": [["K", "4a", 0.0137, 0.0137, 0.0137], ["K", "4a", 0.536, 0.536, 0.536], ["K", "4a", 0.784, 0.784, 0.784], ["Mn", "4a", 0.2362, 0.2362, 0.2362], ["O", "4a", 0.3543, 0.3543, 0.3543], ["O", "12b", 0.0353, 0.2519, 0.2894]]}}, "values": {"formation_energy_eV_per_atom": -1.799, "energy_above_hull_meV_per_atom": 19, "band_gap_eV": 2.31, "gap_is_direct": false, "least_direct_gap_eV": 2.35, "density_g_per_cm3": 2.84, "volume_Å3_per_atom": 17.28, "magnetic_order": "ferromagnetic", "kind_of_order_is_decided_in_this_method": false, "net_moment_μB_per_formula_unit": 2.0, "dimensions_of_bonding": 3, "is_polar": false, "nearest_neighbours_Å": {"Mn–O": 1.67, "K–O": 2.59}, "neighbours": {"K1": "9 O (3 at 2.72, 3 at 3.00 and 3 at 3.46 Å), 1 Mn at 3.16 Å and 1 K at 3.25 Å", "K2": "7 O (1 at 2.59, 3 at 2.76 and 3 at 2.78 Å)", "K3": "6 O (3 at 2.65 and 3 at 3.23 Å) [3 more O at 3.80 Å]", "Mn": "4 O (1 at 1.67 and 3 at 1.70 Å) [MnO₄ tetrahedron]", "O1": "1 Mn at 1.67 Å and 7 K (1 at 2.59, 3 at 3.23 and 3 at 3.46 Å)", "O2": "1 Mn at 1.70 Å and 5 K at 2.65 to 3.00 Å"}, "lowest_mixture_of_other_formulas": [{"formula": "K11Mn4O16", "space_group": "I-42m", "share_of_atoms": 0.775, "formation_energy_eV_per_atom": -1.78, "structure_is_from": "the Materials Project"}, {"formula": "K4MnO4", "space_group": "P-1", "share_of_atoms": 0.225, "formation_energy_eV_per_atom": -1.689, "structure_is_from": "the Materials Project"}], "energy_above_that_mixture_meV_per_atom": -40}, "measured": ["Measured on K3MnO4 (phase not stated): density 2.78 g/cm³."], "notes_on_the_results": {"notes": ["The lowest orders that were compared lie within 1 meV per magnetic atom of each other, so in this method the crystal would order only below about 10 K, if at all, unless other pairs of spins couple more strongly.", "The crystal lies 19 meV per atom above another structure of this formula, one built by analogy with a form of K₃CrO₄, in space group Pnma. That structure has a formation energy of −1.818 eV per atom and 16.9 Å³ per atom, and is listed with 32 atoms in its primitive cell. On its own mesh of k-points, that structure's gap is 2.4 eV in r²SCAN+U (a full calculation may find another magnetic order, and a gap that differs by about 1 eV).", "The magnetic order is undecided, since the lowest states are too close to rank with confidence.", "The gap depends on the order: in r²SCAN+U and on the same k-points, another state, with opposed spins and no net moment, has a gap that is 0.12 eV wider.", "Occupations of the d shells' natural orbitals, out of 1 for each spin, with U = 1.7 eV on Mn: Mn, majority 0.99 × 2, 0.49, 0.48 × 2 and minority 0.39 × 3, 0.26 × 2.", "The electrons with a U may settle in several states, and this is the lowest that a search found in this cell.", "The band gap is indirect, from Γ to R. Both edges of the gap belong to the majority spin. The least direct gap within one spin lies at a point near k = (0.07, 0, 0). Here k is in the reciprocal axes of the conventional cell."]}, "run_times": {"relaxation_and_ground_state": ["The learned potential PET-OMat, first guess at the structure, which DFT may not use (32 atoms): 7 s on 4 vCPUs (Intel Xeon).", "r²SCAN+U single point, 6 runs (32 atoms): from 17 s (3×3×3 k-mesh, light settings) to 32 s (3×3×3 k-mesh, spin-polarised, light settings) on 4 vCPUs (AMD EPYC), summing to 2.7 min.", "r²SCAN+U single point, 6 runs (spin-polarised): from 14 s (64 atoms, 8 k-points, light settings) to 68 s (32 atoms, 5×5×5 k-mesh) on 16 vCPUs (AMD EPYC), summing to 2.7 min.", "r²SCAN+U search for the lowest filling of the orbitals, 2 runs (32 atoms, 4 k-points, spin-polarised, light settings): 19 to 64 s each on 4 vCPUs (AMD EPYC).", "r²SCAN+U relaxation (32 atoms, 3×3×3 k-mesh, spin-polarised, 5 steps): 22 s on 16 vCPUs (AMD EPYC).", "r²SCAN+U single point with band energies, 2 runs (32 atoms, 5×5×5 k-mesh, spin-polarised): 37 s (bands at 17 k-points) and 78 s (bands at 31 k-points) on 16 vCPUs (AMD EPYC).", "Together these used 96 vCPU-minutes."]}}